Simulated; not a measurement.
{"formula": "Sr2BiSbO6", "space_group": "P2_1/c", "property": "effective masses", "method": {"name": "r²SCAN without spin–orbit coupling or phonons, as the bare bands' conductivity masses, averaged over each edge's carriers at 300 K", "program": "The DFT code and BoltzTraP2 26.3.1", "known_error": "Without spin–orbit coupling, masses in compounds of Tl, Pb, Bi, Po or At can be far off, and in our tests on two lead chalcogenides were about four times the measured ones or more."}, "notes": ["A carrier's mass is the harmonic mean over directions.", "The distance to the next band is the least at one k-point, among the states within 0.1 eV of the edge.", "Spin–orbit coupling on its heavy atoms can change the masses markedly.", "Coordinates of k are in the reciprocal axes of the conventional cell.", "The remaining notes are on the crystal's structure and ground state.", "With spin–orbit coupling a gap in r²SCAN is usually too narrow, so it needn't be nearer the real one than the gap without."], "caution": "The crystal's structure or ground state is in some doubt; see the notes after the results.", "values": {"electron_mass_mₑ": 0.47, "electron_masses_by_direction_mₑ": {"along b": 0.4, "at 14° from c": 0.49, "at 14° from the normal to the bc plane": 0.57}, "electron_density_of_states_mass_mₑ": 0.48, "effective_density_of_conduction_states_at_300_K_per_cm3": 8.2e+18, "conduction_bottom_at": "zone-boundary point k = (0.5, 0, 0)", "distance_to_the_next_conduction_band_eV": 0.09, "hole_mass_mₑ": 1.2, "hole_masses_by_direction_mₑ": {"along b": 0.8, "along a": 1.1, "normal to the ab plane": 3.5}, "hole_density_of_states_mass_mₑ": 2.6, "effective_density_of_valence_states_at_300_K_per_cm3": 1e+20, "valence_top_at": "zone-boundary point k = (0.5, 0.5, −0.5)", "distance_to_the_next_valence_band_eV": 0.0}, "structure": {"cell": {"a": 5.867, "b": 5.999, "c": 10.189, "beta": 124.9}, "sites": [["Sr", "4e", 0.2614, 0.045, 0.7497], ["Bi", "2a", 0, 0, 0], ["Sb", "2d", 0.5, 0, 0.5], ["O", "4e", 0.1774, 0.0343, 0.2713], ["O", "4e", 0.2719, 0.6879, 0.0462], ["O", "4e", 0.3715, 0.2267, 0.0539]], "relaxed_in": "r²SCAN", "starting_structure": "a calculated one from the Alexandria database"}, "ground_state": {"method": "r²SCAN", "program": "dft", "energy_above_hull_meV_per_atom": 5, "magnetic_order": "none"}, "notes_on_the_results": {"notes": ["Two bands meet at the valence top, to within 5 meV.", "The remaining notes are on the crystal's structure and ground state.", "Learned potentials relaxed some other structures of this formula and put them higher, and DFT didn't calculate them, so one may still be lower.", "Without spin–orbit coupling, a wide gap in r²SCAN of an oxide of Bi is typically within about 10% of the measured edge of absorption."]}, "run_times": {"this_property": ["r²SCAN single point with band energies, 6 runs (20 atoms, 36 k-points): from 11 s (bands at 63 k-points) to 26 s (bands at 320 k-points) on 16 vCPUs (AMD EPYC), summing to 2.0 min.", "BoltzTraP2, band interpolation and Boltzmann transport (20 atoms, 4 bands, 744 irreducible k-points): 32 s on 4 vCPUs (AMD EPYC).", "Together these used 34 vCPU-minutes."]}}